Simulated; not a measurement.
{"formula": "As2Se3", "space_group": "P-1", "property": "Seebeck coefficient against doping and temperature", "of": {"carriers": "electrons"}, "method": {"name": "Boltzmann equation at a constant relaxation time, on HSE06's bands with spin–orbit coupling, as our own script fitted them to its levels and r²SCAN's", "program": "The DFT code and BoltzTraP2 26.3.1", "known_error": "In our only tests with gaps over 1 eV in r²SCAN, on three oxides and TiCoSb, whose gaps reach 2.2 eV, it fell short of all 14 measured coefficients, typically by a third. Our checks add no k-points between the lines that a note describes, so a value can occasionally be off by several times what they show, above all where many bands cross near an edge, as in a supercell."}, "notes": ["Each mass is that of one parabolic band with as many electrons and the same conductivity or Seebeck coefficient.", "The values without an axis are for grains of all orientations side by side. In so low a symmetry the axes are the conductivity's principal ones, which are found anew at each doping and temperature.", "While one sign of carrier conducts, the coefficient depends on how the relaxation time changes with energy, and not on its length. The second set of values has scattering in proportion to the density of states, which in doped crystals missed measurements by more, nearly always falling short, and sometimes had the wrong sign.", "The highest power factor is sought among the dopings of 10¹⁷ to 10²¹ per cm³ that give the coefficient the carriers' own sign, and leave the Fermi level within 0.5 eV of the gap.", "Doping only moves the Fermi level in the static crystal's bands, which is crude at 10²¹ per cm³. Phonon drag and polarons are left out, and whether the crystal can be so doped or so heated isn't calculated.", "The remaining notes are on the crystal's structure and ground state.", "The gap in r²SCAN+rVV10 is typically 20 to 30% too narrow, by our tests."], "values": {"net_doping_per_cm3": [1e+18, 1e+19, 1e+20, 1e+21], "seebeck_coefficient_microvolt_per_K": {"300 K": [-506, -309, -131, -29], "600 K": [-600, -402, -213, -64], "900 K": [-659, -461, -267, -100]}, "seebeck_coefficient_with_scattering_by_density_of_states_microvolt_per_K": {"300 K": [-465, -269, -89, 17], "600 K": [-540, -342, -148, 8], "900 K": [-590, -392, -196, -22]}, "seebeck_coefficient_by_axis_microvolt_per_K": {"best conducting": {"300 K": [-504, -307, -126, -14], "600 K": [-589, -392, -201, -42], "900 K": [-641, -443, -249, -75]}, "second": {"300 K": [-504, -308, -131, -37], "600 K": [-604, -406, -218, -77], "900 K": [-668, -470, -277, -114]}, "third": {"300 K": [-528, -333, -160, -58], "600 K": [-650, -453, -264, -103], "900 K": [-712, -514, -320, -141]}}, "conductivity_over_relaxation_time_1e18_per_ohm_m_s": {"300 K": [0.048, 0.47, 4.4, 27], "600 K": [0.039, 0.39, 3.7, 22], "900 K": [0.029, 0.29, 2.8, 19]}, "conductivity_over_relaxation_time_by_axis_1e18_per_ohm_m_s": {"best conducting": {"300 K": [0.093, 0.93, 8.6, 43], "600 K": [0.073, 0.73, 6.7, 34], "900 K": [0.052, 0.51, 4.8, 28]}, "second": {"300 K": [0.038, 0.37, 3.4, 22], "600 K": [0.031, 0.31, 2.9, 19], "900 K": [0.024, 0.24, 2.3, 16]}, "third": {"300 K": [0.012, 0.12, 1.3, 16], "600 K": [0.013, 0.13, 1.4, 13], "900 K": [0.013, 0.13, 1.3, 12]}}, "undoped_seebeck_coefficient_microvolt_per_K": {"900 K": -170}, "undoped_seebeck_coefficient_with_scattering_by_density_of_states_microvolt_per_K": {"900 K": null}, "undoped_seebeck_coefficient_by_axis_microvolt_per_K": {"best conducting": {"900 K": -262}, "second": {"900 K": null}, "third": {"900 K": null}}, "undoped_conductivity_over_relaxation_time_1e18_per_ohm_m_s": {"900 K": 6.2e-05}, "undoped_conductivity_over_relaxation_time_by_axis_1e18_per_ohm_m_s": {"best conducting": {"900 K": 9.9e-05}, "second": {"900 K": 5.5e-05}, "third": {"900 K": 3.3e-05}}, "undoped_carriers_of_each_sign_per_cm3": {"900 K": 1200000000000000.0}, "fermi_level_above_the_conduction_band_bottom_eV": {"300 K": [-0.09, -0.03, 0.06, 0.23], "600 K": [-0.24, -0.12, 0.01, 0.21], "900 K": [-0.42, -0.24, -0.05, 0.18]}, "conductivity_mass_in_electron_masses": {"300 K": [0.59, 0.6, 0.64, 1.1], "600 K": [0.72, 0.72, 0.77, 1.3], "900 K": [0.96, 0.96, 1.0, 1.5]}, "seebeck_mass_in_electron_masses": {"300 K": [1.1, 1.1, 1.1, 0.97], "600 K": [1.1, 1.1, 1.2, 1.1], "900 K": [1.2, 1.2, 1.2, 1.2]}, "highest_power_factor_over_relaxation_time_1e10_W_per_m_K2_s": {"300 K": 7.6, "600 K": 18, "900 K": 25}, "doping_at_that_power_factor_per_cm3": {"300 K": 8e+19, "600 K": 2e+20, "900 K": 3e+20}, "seebeck_coefficient_at_that_power_factor_microvolt_per_K": {"300 K": -146, "600 K": -158, "900 K": -175}, "gap_of_these_bands_eV": 1.87}, "structure": {"cell": {"a": 6.063, "b": 9.103, "c": 10.547, "alpha": 102.12, "beta": 102.63, "gamma": 89.73}, "sites": [["As", "2i", 0.0573, 0.1292, 0.1643], ["As", "2i", 0.1786, 0.8173, 0.3373], ["As", "2i", 0.3925, 0.6878, 0.6667], ["As", "2i", 0.3942, 0.3701, 0.8275], ["Se", "2i", 0.0545, 0.2848, 0.8804], ["Se", "2i", 0.0854, 0.0779, 0.3829], ["Se", "2i", 0.2316, 0.3792, 0.2438], ["Se", "2i", 0.2604, 0.4275, 0.6104], ["Se", "2i", 0.3219, 0.7824, 0.8853], ["Se", "2i", 0.4955, 0.881, 0.2551]], "relaxed_in": "r²SCAN+rVV10", "starting_structure": "a guess, made by putting other elements into another crystal's structure, and relaxing or resizing it with learned potentials"}, "ground_state": {"method": "r²SCAN+rVV10", "program": "dft", "energy_above_hull_meV_per_atom": 21, "magnetic_order": "none"}, "notes_on_the_results": {"notes": ["The bands are r²SCAN's, corrected by a fit to HSE06's own levels at 37 k-points. Near the edges the fit misses a point that is left out of it by about 3 meV, on average.", "The bands have a gap of 1.87 eV, against a gap of 1.42 eV in r²SCAN with spin–orbit coupling.", "Within 0.3 eV of their bottom, the conduction bands have minima at a point near k = (0.35, −0.42, 0.03) (2 valleys), at a point near k = (0.4, 0.48, −0.44) (2 valleys, 0.14 eV higher) and at a point near k = (0.32, 0.46, −0.17) (2 valleys, 0.30 eV higher). Here k is in the reciprocal axes of the conventional cell. Valleys with a barrier of under 15 meV between them count as one. Where two bands cross, the interpolation can make the crossing look like a valley.", "The sums count the calculated bands' states within 1.2 eV of the band edges, with BoltzTraP2's limit on the Fermi function's argument (fd._FD_XMAX) set to 60. For the second set, our script finds the mean squared velocity at each energy in bins of 0.005 meV, on up to eight randomly shifted k-meshes.", "BoltzTraP2 interpolated the bands from 1,252 k-points that symmetry leaves distinct, and misses further points near the edges by about 1 meV. The crystal's lattice planes lie up to 10.1 Å apart, so each k-point near a band edge was put on a line of 12 across the zone, at right angles to those planes. As a check, the sums were repeated with lines of half as many, and with a Fourier series that is smoother from one line to the next, each time with other random shifts. That changes the given tables of Seebeck coefficients and conductivities by 4% or less, with a coefficient's size taken as at least 86 μV/K and at most 500. Any that it changes by over 5%, or doesn't give, is null, as is an axis's coefficient wherever its conductivity is. So is any mass or power factor that rests on one, or itself changes by over 10%, or whose best doping isn't settled.", "The undoped values hang on the gap, and the coefficient above all on the assumption that electrons and holes have the same relaxation time. At 900 K they hold only for a perfect crystal, since a real one's defects can outnumber so few carriers. At 300 and 600 K so few carriers cross the gap that they aren't given.", "The remaining notes are on the crystal's structure and ground state.", "The crystal lies 21 meV per atom above another structure of this formula, a measured one (COD 9011471) in space group P2_1/c."]}, "run_times": {"this_property": ["r²SCAN single point (20 atoms, 24 k-points): 25 s on 4 vCPUs (AMD EPYC).", "r²SCAN single point (20 atoms, 72 k-points): 20 s on 16 vCPUs (AMD EPYC).", "r²SCAN single point with band energies, 3 runs (20 atoms, 24 k-points): from 15 s (bands at 15 k-points) to 26 s (bands at 84 k-points) on 16 vCPUs (AMD EPYC), summing to 61 s.", "r²SCAN+SOC single point with band energies, 11 runs (20 atoms, 24 k-points): from 43 s (bands at 7 k-points) to 3.0 min (bands at 49 k-points) on 16 vCPUs (Intel Xeon), summing to 20 min.", "Gaussian-process model of a hybrid's correction to the bands, 3 runs: 2 to 3 s each on 4 vCPUs (AMD EPYC), summing to 8 s.", "HSE06+SOC single point with band energies, 5 runs (20 atoms, 12 k-points, bands at 6 k-points, light settings): 13 to 16 min each on 8 vCPUs (Intel Xeon), summing to 73 min.", "r²SCAN+SOC single point with band energies, 18 runs (20 atoms, 24 k-points): from 74 s to 6.9 min (both of those: bands at 48 k-points) on 16 vCPUs (Intel Xeon), summing to 47 min.", "BoltzTraP2, band interpolation and Boltzmann transport, 3 runs (20 atoms, 17 bands): from 20 s (1,252 irreducible k-points) to 25 s (1,048 irreducible k-points) on 4 vCPUs (AMD EPYC), summing to 70 s.", "BoltzTraP2, band interpolation and search for valleys (20 atoms, 17 bands, 388 irreducible k-points): 6 s on 4 vCPUs (AMD EPYC).", "Together these used 28 vCPU-hours."]}}